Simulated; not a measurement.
{"formula": "Rh7Ga", "space_group": "Fm-3m", "property": "optical response and colour of a metal", "method": {"name": "r²SCAN", "program": "dft", "known_error": "In our tests on 21 metals, its reflectance near 633 nm missed the measured one by 4 percentage points in the median, but by 19 to 28 in copper, TiN and AuAl₂, and in an earlier test by 38 in VN."}, "notes": ["The spectrum is that of independent particles, without local fields or spin–orbit coupling. The free electrons' damping isn't calculated, but taken as 0.1 eV. The transitions between bands are smeared by 0.1 eV, and their lifetimes, which would smooth peaks and dips, are left out.", "A reflectance is a flat surface's at normal incidence, and the colour is that of its mirror reflection in daylight. They and ε are means over polarisations. The film is free-standing and has that mean ε, and the sunlight is AM1.5G. The sphere is far smaller than the wavelength, and a value for a range is a mean over photon energy.", "The lowest plasmon is taken as the first energy at which ε₁ rises through zero with an ε₂ under 2, or under 5 if that zero is sharp. The strongest peak of energy loss can lie far higher. Over 8 eV ε₁ often grazes zero, so the plasmon can be many eV wide, and another zero could have counted. Its energy hasn't been tested against measurement."], "structure": {"cell": {"a": 7.6}, "sites": [["Rh", "4a", 0, 0, 0], ["Rh", "24d", 0, 0.25, 0.25], ["Ga", "4b", 0.5, 0.5, 0.5]], "relaxed_in": "r²SCAN", "starting_structure": "a calculated one from the Alexandria database"}, "values": {"unscreened_plasma_energy_of_free_electrons_eV": 7.56, "lowest_plasmon_eV": 21.74, "interband_onset_eV": null, "reflectance_percent": {"450 nm": 71, "550 nm": 78, "633 nm": 81, "650 nm": 81}, "permittivity_at_633_nm": {"ε1": -30, "ε2": 26}, "interband_ε2": {"0.5 eV": 136, "0.75 eV": 61, "1 eV": 51, "1.25 eV": 49, "1.5 eV": 46, "2 eV": 23, "3 eV": 13, "5 eV": 5.1}, "plasmonic_quality_−ε1/ε2_at_633_nm": 1.2, "colour_CIELAB": {"L*": 91, "a*": 0, "b*": 6, "C*": 6}, "sunlight_absorbed_by_an_opaque_piece_percent": 20, "daylight_through_a_10_nm_film_percent": 15, "absorption_of_a_small_sphere_in_water_um2_per_um3": {"400 to 700 nm": 10, "700 to 1350 nm": 1.9}, "mean_interband_ε2_from_800_to_2500_nm": 61}, "ground_state": {"method": "r²SCAN", "program": "dft", "energy_above_hull_meV_per_atom": 2, "magnetic_order": "none"}, "notes_on_the_results": {"notes": ["The DFT code found the electrons' ground state again for the spectrum, with its own PAW datasets, at the structure that an earlier build had relaxed. The spectrum's ε₁ includes, at each photon energy, the part from the empty bands above those that are summed, and from the atoms' cores where their datasets allow that.", "The mean ε₁ first rises through zero at 8.99 eV, but with an ε₂ of 2.2 that is too damped to count as a plasmon. With such a loss a zero counts only if its width is under a fifth of its energy, and this one's width is 2.75 eV. The lowest zero that is sharp, or has little loss, is the plasmon at 21.74 eV.", "The mean ε₂ of the transitions between bands is already over 1 at 0.3 eV, the lowest energy that is looked at, so no onset is given. A clear window, in which it stays under 1 just above the plasmon, is looked for only where the plasmon lies under 5 eV.", "The absorption of a small sphere of it in water has no strong, clear peak between 0.5 and 5 eV, but rises to 101 μm² per μm³ by 5 eV. The sphere's plasmon needs ε₁ near −3.5 and a small ε₂."]}, "run_times": {"this_property": ["r²SCAN single point with independent-particle optics (8 atoms, 8×8×8 k-mesh, 73 empty bands, k·p interpolation between the k-points): 31 s on 16 vCPUs (Intel Xeon)."]}}